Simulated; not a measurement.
{"formula": "Mg2P2O7", "space_group": "C2/m", "property": "elastic stiffness", "method": {"name": "r²SCAN, from the stresses under strains of about 1% with the atoms relaxed, at 0 K", "program": "dft", "known_error": "In our tests of r²SCAN on semiconductors and insulators without moments, the bulk modulus was typically 6% from the measured one (167 crystals), and the shear modulus 4%, mostly too high (57)."}, "notes": ["The constants are the independent ones, in Voigt's notation, with x along a and y in the plane of a and b.", "The first three moduli are a polycrystal's, as Hill's means of Reuss's and Voigt's bounds, and they give the sound speeds and the Debye temperature. The hydrostatic bulk modulus is a single crystal's, in the limit of zero pressure. The minimum conductivity is Cahill's estimate of what vibrations alone would carry in the same solid fully disordered, at high temperature, and isn't the crystal's.", "An elastically stable crystal can still have unstable vibrations.", "The remaining notes are on the crystal's structure and ground state.", "The gap in r²SCAN is typically 20 to 30% too narrow, by our tests."], "values": {"bulk_modulus_GPa": 130, "shear_modulus_GPa": 70.3, "young_modulus_GPa": 179, "poisson_ratio": 0.27, "elastically_stable": true, "elastic_constants_GPa": {"C11": 240, "C12": 51.6, "C13": 83.5, "C22": 221, "C23": 112, "C33": 231, "C44": 110, "C55": 76.0, "C66": 40.5, "C15": 14.5, "C25": 13.2, "C35": 12.2, "C46": 0.5}, "density_g_per_cm3": 3.15, "hydrostatic_bulk_modulus_GPa": 128, "bulk_modulus_bounds_GPa": [128, 132], "shear_modulus_bounds_GPa": [65.7, 75.0], "universal_anisotropy_index": 0.74, "bulk_over_shear_modulus": 1.85, "young_moduli_along_x_y_z_GPa": [208, 166, 160], "linear_compressibilities_along_x_y_z_per_TPa": [2.96, 2.96, 1.9], "longitudinal_sound_speed_km_per_s": 8.43, "transverse_sound_speed_km_per_s": 4.72, "mean_sound_speed_km_per_s": 5.26, "debye_temperature_K": 711, "minimum_lattice_thermal_conductivity_W_per_m_K": 2.1}, "measured": ["Measured on Mg2P2O7 (monoclinic, P21/c): density 3.06 g/cm³.", "Measured on Mg2P2O7 (monoclinic, P21/c): density 3.058 g/cm³."], "structure": {"cell": {"a": 6.462, "b": 8.288, "c": 4.507, "beta": 103.67}, "sites": [["Mg", "4g", 0, 0.3121, 0], ["P", "4i", 0.2198, 0, 0.4065], ["O", "2c", 0, 0, 0.5], ["O", "4i", 0.3812, 0, 0.7131], ["O", "8j", 0.2264, 0.1524, 0.2203]], "relaxed_in": "r²SCAN", "starting_structure": "a calculated one from the Materials Project"}, "ground_state": {"method": "r²SCAN", "program": "dft", "energy_above_hull_meV_per_atom": 0, "magnetic_order": "none"}, "run_times": {"this_property": ["r²SCAN relaxation in a fixed cell for the elastic constants, 9 runs (11 atoms, 200 k-points): from 14 s to 35 s (both of those: 5 steps) on 16 vCPUs (AMD EPYC), summing to 3.6 min."]}}